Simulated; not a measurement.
{"film": "amorphous ZrO₂", "guest": "Al", "charge": "+3", "method": "Plane-wave PAW DFT in our DFT code, at Γ, in fixed periodic cells with one added atom of the guest. Many starts were proposed by a learned potential, and r²SCAN found every structure here, with a cutoff of 330 eV, coarse grids and a held total spin. Energies are single points at those structures, with a free spin and the program's search for lower electronic states, in r²SCAN, r²SCAN+rVV10 and PBEsol at 570 eV, and in HSE06 and DD-PBE0 at 510 eV. (The cutoffs are smooth, and the program's warnings quote their upper ends, 10% higher.) Another method may prefer another site, spin or path than r²SCAN's. DD-PBE0 is PBE0 with 1/ε∞ of exact exchange, here 0.22. A full shell with a wide gap was tested for a magnetic state only in r²SCAN. There is no spin–orbit coupling, and no thermal or zero-point term. A cell's highest filled and lowest empty Kohn–Sham levels are given where they lie at the guest, shifted for its images, which can put them outside the gap.", "cells": "The film is modelled by 6 periodic cells, with no surface, which were chosen from 12 for a low energy and a wide gap. First the learned potential PET-MAD-S 1.6 quenched them from the melt at a median rate of about 70 K/ps, with springs to keep hot anions from pairing. r²SCAN, in an earlier build of our DFT code, then aged each by keeping whichever of over 100 local disturbances lowered it, and r²SCAN+rVV10 relaxed it to zero stress. This record uses 3 of them.", "check_against_measurements": "This film and charge haven't been checked. In the method's main check, which it missed, singly charged ions' barriers in SiO₂ and As₂Se₃ were about a quarter too low. Six looser comparisons were from 56% too low to 31% too high, and four disputed or doubtful measurements were missed by factors of 2 to 9.", "known_errors": "Cells' barriers scatter by a median 21% of their mean. A missed chain leaves a barrier too high, and a missed site too low. Searched twice as hard from another seed, 11 barriers under 2.8 eV moved by a mean of 7% (37% at worst). Higher ones are usually too high: 11 moved by a mean of 12% (39% at worst), mostly downwards. The RPA, at r²SCAN's structures, differed from 113 full shells' barriers by a mean of 4%, and VASP's r²SCAN from 14 barriers by 1%. In cells four times as large, 9 barriers at charge +1 moved by a mean of 1.4%, and 3 other saddles weren't found again. Real films have rarer and deeper traps, and other defects, than a few small cells do.", "film_alone": {"atoms_in_a_cell": {"O": 72, "Zr": 36}, "density_g_per_cm3": 5.51, "r²SCAN_permittivity_at_Γ_as_a_median_of_three_cells": {"static": 21.48, "optical": 4.61}, "gap_at_Γ_eV": {"r²SCAN": 4.1, "r²SCAN+rVV10": 4.09, "PBEsol": 3.59, "HSE06": 5.17, "DD-PBE0": 5.66}}, "definitions": "A cell's barrier is the highest top on the lowest chain of hops found that takes the guest from its lowest site to a site at least 10 Å away, and counts from the lowest site. The search, in r²SCAN, pulled the guest from the low sites in many directions, ran elastic bands between some of them, converged the saddles that mattered, and relaxed to both sides of each. The other methods were run only at the first site and r²SCAN's one or two highest tops, so they can miss their own highest. It's that atom's own barrier, with no field and no other defect. The charge is the whole cell's, and the barrier has no correction for its images. The film's strain energy is that of its atoms as they stand, with the guest taken away, over the untouched film. Its lasting change compares the last site with the first, each emptied and relaxed. Two of the film's atoms count as bonded up to 0.33 Å over their covalent radii's sum, unless both are Si, Ge, B or P and they share two or more N, O or C neighbours. A bond is listed as broken or made only if their distance also changes by over 0.5 Å, and a metal's contacts with metals, Si or Ge aren't listed.", "this_charge's_mean_energy_over_the_stablest_at_mid-gap_eV": {"r²SCAN": 0.0, "HSE06": 0.0}, "mean_barrier_eV": {"r²SCAN": 3.55, "r²SCAN+rVV10": 3.56, "PBEsol": 3.25, "HSE06": 3.52, "DD-PBE0": 3.52}, "methods_spread_percent_of_r²SCAN's": 9, "methods_agree_on_the_cells'_order": false, "rates": {"about": "log₁₀ of the rate a second of such a move, from each method's mean barrier, with an assumed prefactor of 10¹³ a second, no field, and the film and the charge unchanged. An error of 0.2 eV is 1.5 powers of ten at 400 °C.", "100 °C": {"r²SCAN": -34.9, "r²SCAN+rVV10": -35.1, "PBEsol": -30.9, "HSE06": -34.5, "DD-PBE0": -34.5, "r²SCAN's_slowest_and_fastest_cells": [-37.3, -32.3]}, "400 °C": {"r²SCAN": -13.6, "r²SCAN+rVV10": -13.7, "PBEsol": -11.3, "HSE06": -13.4, "DD-PBE0": -13.4, "r²SCAN's_slowest_and_fastest_cells": [-14.9, -12.1]}}, "by_cell": {"cell 1": {"search": "8 paths that a learned potential proposed, 385 pulls and 18 bands met 167 sites and 56 converged saddles, in 14,496 force calls, of which the last 5,042 gained little or nothing.", "barrier_eV": {"r²SCAN": 3.57, "r²SCAN+rVV10": 3.54, "PBEsol": 3.42, "HSE06": 3.8, "DD-PBE0": 3.74, "RPA on r²SCAN's orbitals, at Γ only, with a screening cutoff of 400 eV": 3.77}, "r²SCAN": {"lowest_site": {"film's_bonds_changed": {"broken": {"Zr–O": 2}}, "neighbours_Å": "O 1.77, O 1.82, O 1.84, O 1.94, O 2.08", "guest's_Bader_charge_e": 2.58, "cell's_moment_μB": 0, "film's_strain_energy_eV": 5.1, "atoms_within_3.6_Å_of_the_guest_xyz": "O 0.14 1.75 -0.25; O -1.14 -1.42 0.08; O 1.42 -0.92 0.72; O -0.05 -0.20 -1.93; O -1.05 0.65 1.68; O -2.58 1.38 -0.57; Zr 0.40 -3.04 0.36; Zr -2.07 -1.19 2.01; Zr -1.41 2.70 0.77; Zr -2.02 0.52 -2.43; O 2.59 1.28 1.41; O 1.10 -2.69 -1.60; Zr 3.34 -0.16 0.08; O 2.77 1.58 -1.21"}, "highest_top": {"distance_from_the_lowest_site_Å": 10.4, "film's_bonds_changed_since_then": {"broken": {"Zr–O": 5}, "made": {"Zr–O": 3}}, "neighbours_Å": "O 1.76, O 1.84, O 1.84, O 1.92, O 2.31", "guest's_Bader_charge_e": 2.57, "cell's_moment_μB": 0, "film's_strain_energy_eV": 6.76, "atoms_within_3.6_Å_of_the_guest_xyz": "O 1.61 0.46 -0.56; O -0.06 -1.73 0.62; O -1.38 1.23 0.08; O -0.83 -0.80 -1.54; O 0.08 0.12 2.31; O 0.79 2.33 1.13; Zr -1.68 -1.03 2.09; O -2.88 -0.79 0.33; Zr -2.50 0.34 -1.63; O -0.34 1.88 -2.42; Zr -0.42 2.99 -0.63; Zr 2.68 -1.26 -1.01; Zr -0.63 -2.85 -1.11; O 1.31 -2.34 -1.99; Zr 2.79 1.88 0.76; O 2.78 0.52 2.20"}, "hops": [{"top_eV": 2.43, "neighbours_at_the_top_Å": "O 1.75, O 1.77, O 1.86, O 1.90", "next_site_eV": 2.11, "neighbours_there_Å": "O 1.77, O 1.79, O 1.81, O 1.86, O 2.23", "guest_moves_Å": 2.9, "film's_largest_move_Å": 0.8, "lesser_sites_passed": 2}, {"top_eV": 3.37, "neighbours_at_the_top_Å": "O 1.75, O 1.78, O 1.78, O 1.82", "next_site_eV": 2.02, "neighbours_there_Å": "O 1.71, O 1.73, O 1.74, O 1.75", "guest_moves_Å": 2.2, "film's_largest_move_Å": 1.2}, {"top_eV": 3.08, "neighbours_at_the_top_Å": "O 1.74, O 1.82, O 1.82, O 1.97, O 2.33, O 2.41", "next_site_eV": 0.65, "neighbours_there_Å": "O 1.78, O 1.88, O 1.89, O 1.97, O 1.97", "guest_moves_Å": 1.2, "film's_largest_move_Å": 1.9, "lesser_sites_passed": 2}, {"top_eV": 2.62, "neighbours_at_the_top_Å": "O 1.74, O 1.75, O 1.76, O 1.82", "next_site_eV": 1.47, "neighbours_there_Å": "O 1.72, O 1.75, O 1.78, O 1.78", "guest_moves_Å": 3.5, "film's_largest_move_Å": 2.5, "lesser_sites_passed": 5}, {"top_eV": 2.6, "neighbours_at_the_top_Å": "O 1.74, O 1.75, O 1.83, O 2.19, O 2.21", "next_site_eV": 1.44, "neighbours_there_Å": "O 1.81, O 1.83, O 1.85, O 1.88, O 1.93", "guest_moves_Å": 1.9, "film's_largest_move_Å": 1.0, "lesser_sites_passed": 2}, {"top_eV": 3.57, "neighbours_at_the_top_Å": "O 1.76, O 1.84, O 1.84, O 1.92, O 2.31", "next_site_eV": 2.18, "neighbours_there_Å": "O 1.79, O 1.81, O 1.88, O 1.90, O 1.95", "guest_moves_Å": 2.9, "film's_largest_move_Å": 0.8, "lesser_sites_passed": 1}], "film's_bonds_changed_at_the_end": {"broken": {"Zr–O": 3}, "made": {"Zr–O": 3}}, "lasting_change_in_the_film_eV": 0.0}}, "cell 2": {"search": "4 paths that a learned potential proposed, 210 pulls and 11 bands met 115 sites and 25 converged saddles, in 8,519 force calls, of which the last 4,919 gained little or nothing.", "barrier_eV": {"r²SCAN": 3.72, "r²SCAN+rVV10": 3.78, "PBEsol": 3.37, "HSE06": 3.49, "DD-PBE0": 3.52}, "r²SCAN": {"lowest_site": {"film's_bonds_changed": {"broken": {"Zr–O": 2}, "made": {"Zr–O": 2}}, "neighbours_Å": "O 1.81, O 1.86, O 1.88, O 1.92, O 1.92", "guest's_Bader_charge_e": 2.59, "cell's_moment_μB": 0, "film's_strain_energy_eV": 4.8, "atoms_within_3.6_Å_of_the_guest_xyz": "O 0.62 -0.01 1.70; O -1.13 1.47 -0.06; O 0.69 -1.49 -0.92; O -1.53 -0.89 0.73; O 1.65 0.89 -0.41; O -0.18 0.61 -2.56; Zr -2.47 1.11 1.42; Zr 2.19 1.41 1.75; Zr 2.97 -0.84 -0.85; Zr -0.44 -1.32 2.88; Zr -0.43 -1.48 -2.87; O 0.14 -2.93 1.62; O 0.06 3.00 -1.53; Zr 1.64 1.77 -2.36; Zr 0.16 -3.55 -0.37"}, "highest_top": {"distance_from_the_lowest_site_Å": 4.1, "film's_bonds_changed_since_then": {"broken": {"Zr–O": 5}, "made": {"Zr–O": 4}}, "neighbours_Å": "O 1.74, O 1.76, O 1.80, O 1.81, O 2.44", "guest's_Bader_charge_e": 2.56, "cell's_moment_μB": 0, "film's_strain_energy_eV": 6.92, "atoms_within_3.6_Å_of_the_guest_xyz": "O 0.30 1.40 -0.99; O -0.41 -1.55 0.74; O -1.32 0.77 0.95; O 1.68 -0.14 0.64; O -0.91 -1.06 -2.00; Zr -0.20 2.28 1.57; Zr 0.37 0.33 -2.87; Zr 1.76 -2.22 0.79; Zr -2.28 -0.89 1.72; Zr -1.25 -2.74 -0.83; O 0.76 -3.01 -1.01; O -3.08 -1.80 0.08; O 1.81 2.35 2.00"}, "hops": [{"top_eV": 1.63, "top_is": "a site with next to no barrier beside it", "neighbours_at_the_top_Å": "O 1.81, O 1.83, O 1.90, O 1.94, O 1.98", "next_site_eV": -0.02, "neighbours_there_Å": "O 1.83, O 1.85, O 1.87, O 1.90, O 1.90", "guest_moves_Å": 0.1, "film's_largest_move_Å": 0.5, "lesser_sites_passed": 3}, {"top_eV": 2.47, "neighbours_at_the_top_Å": "O 1.70, O 1.75, O 1.78, O 2.27", "next_site_eV": 0.11, "neighbours_there_Å": "O 1.79, O 1.82, O 1.83, O 1.86, O 2.44", "guest_moves_Å": 3.1, "film's_largest_move_Å": 2.8, "lesser_sites_passed": 5}, {"top_eV": 3.72, "neighbours_at_the_top_Å": "O 1.74, O 1.76, O 1.80, O 1.81, O 2.44", "next_site_eV": 3.37, "neighbours_there_Å": "O 1.81, O 1.81, O 1.82, O 1.83, O 1.85", "guest_moves_Å": 2.0, "film's_largest_move_Å": 2.8}, {"top_eV": 3.67, "neighbours_at_the_top_Å": "O 1.75, O 1.79, O 1.79, O 1.79, O 2.36", "next_site_eV": 0.33, "neighbours_there_Å": "O 1.81, O 1.82, O 1.83, O 1.88", "guest_moves_Å": 2.7, "film's_largest_move_Å": 1.0, "lesser_sites_passed": 2}, {"top_eV": 2.39, "neighbours_at_the_top_Å": "O 1.74, O 1.75, O 1.81, O 2.24", "next_site_eV": 2.04, "neighbours_there_Å": "O 1.75, O 1.75, O 1.82, O 1.82", "guest_moves_Å": 1.8, "film's_largest_move_Å": 0.6, "lesser_sites_passed": 1}, {"top_eV": 3.45, "neighbours_at_the_top_Å": "O 1.77, O 1.80, O 1.85, O 1.85, O 2.33", "next_site_eV": 2.27, "neighbours_there_Å": "O 1.79, O 1.80, O 1.87, O 1.89, O 2.00, O 2.21", "guest_moves_Å": 2.7, "film's_largest_move_Å": 0.8, "lesser_sites_passed": 1}], "film's_bonds_changed_at_the_end": {"broken": {"Zr–O": 4}, "made": {"Zr–O": 4}}, "lasting_change_in_the_film_eV": 0.0}}, "cell 3": {"search": "15 paths that a learned potential proposed, 439 pulls and 25 bands met 219 sites and 64 converged saddles, in 17,604 force calls, of which the last 4,897 gained little or nothing. It had gone on from a lower site that was found after it first ended.", "barrier_eV": {"r²SCAN": 3.36, "r²SCAN+rVV10": 3.37, "PBEsol": 2.97, "HSE06": 3.28, "DD-PBE0": 3.29}, "r²SCAN": {"lowest_site": {"film's_bonds_changed": {"broken": {"Zr–O": 12}, "made": {"Zr–O": 10}}, "neighbours_Å": "O 1.81, O 1.81, O 1.85, O 1.87, O 2.02", "guest's_Bader_charge_e": 2.58, "cell's_moment_μB": 0, "film's_strain_energy_eV": 5.27, "atoms_within_3.6_Å_of_the_guest_xyz": "O 1.00 0.30 1.48; O -0.55 0.13 -1.72; O -0.82 -1.48 0.75; O 1.47 -0.84 -0.80; O -1.42 1.08 0.96; O 0.41 2.69 -0.88; Zr 0.55 -1.62 -2.48; Zr 0.71 -1.67 2.46; Zr -1.39 2.04 -1.86; Zr -0.15 1.64 2.73; Zr -2.58 -0.49 1.86; O -0.99 -0.65 3.22; O 1.64 -2.83 1.13"}, "highest_top": {"distance_from_the_lowest_site_Å": 7.8, "film's_bonds_changed_since_then": {"broken": {"Zr–O": 4}, "made": {"Zr–O": 5}}, "neighbours_Å": "O 1.71, O 1.75, O 1.75, O 1.78", "guest's_Bader_charge_e": 2.55, "cell's_moment_μB": 0, "film's_strain_energy_eV": 6.23, "atoms_within_3.6_Å_of_the_guest_xyz": "O 0.43 1.48 0.74; O 0.00 -1.64 0.59; O -1.73 0.20 -0.06; O 1.38 0.14 -1.12; O -0.51 -1.59 -2.00; Zr 1.32 -2.09 -1.01; Zr 0.57 2.40 -1.38; Zr -2.08 -1.84 -0.59; Zr -1.59 2.01 1.27; O -1.24 0.53 2.80; O 2.68 -1.56 0.48; O 1.29 -0.26 2.88; Zr -0.62 -1.57 2.71; O -1.15 1.89 -2.43; Zr 3.29 0.79 0.18; O -2.37 -2.12 1.46; O -1.05 3.34 -0.31"}, "hops": [{"top_eV": 2.15, "neighbours_at_the_top_Å": "O 1.68, O 1.73, O 1.75", "next_site_eV": 1.12, "neighbours_there_Å": "O 1.78, O 1.80, O 1.84, O 1.93, O 2.20", "guest_moves_Å": 3.5, "film's_largest_move_Å": 0.9, "lesser_sites_passed": 2}, {"top_eV": 2.42, "neighbours_at_the_top_Å": "O 1.74, O 1.75, O 1.75, O 2.38", "next_site_eV": 1.86, "neighbours_there_Å": "O 1.77, O 1.78, O 1.79, O 1.82", "guest_moves_Å": 1.6, "film's_largest_move_Å": 0.5}, {"top_eV": 2.6, "neighbours_at_the_top_Å": "O 1.74, O 1.79, O 1.81, O 1.92, O 2.36", "next_site_eV": 2.2, "neighbours_there_Å": "O 1.73, O 1.75, O 1.76, O 1.77", "guest_moves_Å": 2.1, "film's_largest_move_Å": 0.6, "lesser_sites_passed": 1}, {"top_eV": 3.36, "neighbours_at_the_top_Å": "O 1.71, O 1.75, O 1.75, O 1.78", "next_site_eV": 2.83, "neighbours_there_Å": "O 1.78, O 1.81, O 1.83, O 1.83, O 1.85", "guest_moves_Å": 2.6, "film's_largest_move_Å": 1.4, "lesser_sites_passed": 1}, {"top_eV": 3.26, "neighbours_at_the_top_Å": "O 1.72, O 1.75, O 1.78, O 1.80", "next_site_eV": 2.23, "neighbours_there_Å": "O 1.79, O 1.80, O 1.82, O 1.85, O 2.01", "guest_moves_Å": 1.6, "film's_largest_move_Å": 1.6, "lesser_sites_passed": 3}, {"top_eV": 3.16, "neighbours_at_the_top_Å": "O 1.77, O 1.78, O 1.79, O 1.83, O 2.42", "next_site_eV": 2.76, "neighbours_there_Å": "O 1.79, O 1.82, O 1.86, O 1.86, O 1.86", "guest_moves_Å": 0.6, "film's_largest_move_Å": 1.1}], "film's_bonds_changed_at_the_end": {"broken": {"Zr–O": 5}, "made": {"Zr–O": 7}}, "lasting_change_in_the_film_eV": 0.19}}}, "doubts": ["Some of these results are doubtful; see the notes after them."], "notes_on_the_results": {"doubts": ["In cell 2 the guest leaves the film damaged, so a lower way probably exists, which may be a collective one."]}, "run_times": ["further relaxations at one charge, in r²SCAN at the searches' cutoff, in our DFT code, 3 runs (109 atoms): 1,150 to 1,642 s each on 8 vCPUs (AMD EPYC, Intel Xeon).", "a stretch of the search for hops, in r²SCAN at the searches' cutoff, in our DFT code, 14 runs (109 atoms): 2 to 7,508 s each on 8 vCPUs (AMD EPYC, Intel Xeon).", "searches for saddles and their ends with a learned potential, and not DFT, 8 runs (109 atoms): 295 to 780 s each on one shared H100.", "saddles from proposed paths, in r²SCAN at the searches' cutoff, in our DFT code, 3 runs (109 atoms): 1,633 to 5,483 s each on 8 vCPUs (AMD EPYC).", "bands that could complete a lower chain, in r²SCAN at the searches' cutoff, in our DFT code, 4 runs (109 atoms): 29 to 49 s each on one H100.", "single points in r²SCAN, with the search for lower states, in our DFT code, 12 runs (108 to 109 atoms): 107 to 750 s each on 8 vCPUs (AMD EPYC, AMD EPYC 9755, Intel Xeon).", "single points in r²SCAN, then r²SCAN+rVV10, then PBEsol, with the search for lower states, in our DFT code, 8 runs (109 atoms): 84 to 213 s each on 8 vCPUs (AMD EPYC, AMD EPYC 9755, Intel Xeon).", "single points in HSE06, then DD-PBE0, with the search for lower states, in our DFT code, 5 runs (109 atoms): 13 to 26 s each on one H200.", "relaxations of the film with the guest taken out, in r²SCAN at the searches' cutoff, in our DFT code, 4 runs (108 atoms): 204 to 518 s each on 4 vCPUs (AMD EPYC, AMD EPYC 9755).", "single point with r²SCAN, then the RPA, in our DFT code, 2 runs (109 atoms): 34 to 46 s each on one H200.", "a stretch of the search for hops, in r²SCAN at the searches' cutoff, in our DFT code, 2 runs (109 atoms): 328 to 490 s each on one H100.", "saddles from proposed paths, in r²SCAN at the searches' cutoff, in our DFT code (109 atoms): 133 s on one H100.", "single points in HSE06, then DD-PBE0, with the search for lower states, in our DFT code, 3 runs (109 atoms): 16 to 20 s each on one H100."]}